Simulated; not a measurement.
{"formula": "CaLa2H8", "space_group": "Immm", "property": "relaxed structure and formation energy", "method": {"name": "r²SCAN", "program": "dft", "known_error": "On compounds other than oxides and halides in our tests, it missed measured formation enthalpies by 0.06 eV per atom and volumes by 1.6% on average. Its competing phases and elements may have used any of our builds. Put on one zero, their energies agreed within 0.13 meV per atom in nine of ten, but about one magnetic run in fifty ended in another state."}, "notes": ["A learned potential took the relaxation's first steps, and DFT finished it. No distortion of lower symmetry was looked for, except any that an order of spins or orbitals brings, so the crystal may be unstable against one.", "The hull is built from a list of measured and predicted phases of these elements, in the same method. Most of those were relaxed by a learned potential and then loosely by DFT, which in a few left the potential's cell as it was.", "The formation energy leaves out zero-point energy, which matters with so much hydrogen.", "A label such as H1 counts that element's sites, in the structure's order.", "The formation energy is relative to fcc Ca, double hcp La and H₂ molecules.", "Our list of phases has no other structure of this formula, so none was compared.", "The gap in r²SCAN is typically 20 to 30% too narrow, by our tests."], "structure": {"cell": {"a": 4.007, "b": 5.33, "c": 11.939}, "sites": [["Ca", "2a", 0, 0, 0], ["La", "4i", 0, 0, 0.324], ["H", "4h", 0, 0.2335, 0.5], ["H", "4j", 0.5, 0, 0.1905], ["H", "8l", 0, 0.2639, 0.1486]], "relaxed_in": "r²SCAN", "before_relaxation": {"source": "a calculated one from the Alexandria database", "space_group": "Immm", "cell": {"a": 3.991, "b": 5.304, "c": 11.86}, "sites": [["Ca", "2a", 0, 0, 0], ["La", "4i", 0, 0, 0.3238], ["H", "4h", 0, 0.2338, 0.5], ["H", "4j", 0.5, 0, 0.1894], ["H", "8l", 0, 0.2639, 0.1497]]}}, "values": {"formation_energy_eV_per_atom": -0.687, "energy_above_hull_meV_per_atom": 6, "cohesive_energy_eV_per_atom": 3.29, "band_gap_eV": 1.66, "gap_is_direct": false, "least_direct_gap_eV": 2.51, "density_g_per_cm3": 4.25, "volume_Å3_per_atom": 11.59, "magnetic_order": "none", "dimensions_of_bonding": 3, "is_polar": false, "nearest_neighbours_Å": {"Ca–H": 2.26, "H–H": 2.3, "La–H": 2.39}, "neighbours": {"Ca": "8 H (4 at 2.26 and 4 at 2.46 Å) [CaH₈ cube]", "La": "12 H at 2.39 to 2.67 Å [LaH₁₂ anticuboctahedron]", "H1": "2 La at 2.44 Å and 2 Ca at 2.46 Å", "H2": "2 H at 2.30 Å (66° apart) and 4 La (2 at 2.56 and 2 at 2.67 Å)", "H3": "1 Ca at 2.26 Å and 3 La (2 at 2.39 and 1 at 2.52 Å)"}, "shortest_distances_of_other_pairs_Å": {"La–La": 3.77, "Ca–La": 3.87}, "lowest_mixture_of_other_formulas": [{"formula": "CaLa3H11", "space_group": "C2/m", "share_of_atoms": 0.909, "formation_energy_eV_per_atom": -0.695, "structure_is_from": "our own calculations"}, {"formula": "CaH2", "space_group": "Pnma", "share_of_atoms": 0.091, "formation_energy_eV_per_atom": -0.673, "structure_is_from": "the Materials Project"}], "energy_above_that_mixture_meV_per_atom": 6}, "notes_on_the_results": {"notes": ["Through its 8 H, Ca shares edges with 2 Ca and 10 La. Through its 12 H, La shares faces with 6 La, edges with 5 Ca and 1 La, and corners with 2 La.", "The relaxed crystal is itself among the listed phases, one from Alexandria.", "No moments survive from a start with parallel spins.", "The band gap is indirect, from a point near k = (0, 0.25, 1) to a point near k = (0.38, 0, 1). The least direct gap lies at a point near k = (0, 0.28, 1). Here k is in the reciprocal axes of the conventional cell."]}, "run_times": {"relaxation_and_ground_state": ["The learned potential PET-MAD, first guess at the structure, which DFT may not use (11 atoms): 15 s on 4 vCPUs (AMD EPYC).", "r²SCAN single point, 2 runs (11 atoms): 9 s (72 k-points, spin-polarised) and 9 s (320 k-points) on 4 vCPUs (Intel Xeon).", "r²SCAN relaxation (11 atoms, 72 k-points, 5 steps): 16 s on 4 vCPUs (AMD EPYC 7R32).", "r²SCAN single point with band energies, 2 runs (11 atoms, 72 k-points): 4 s (bands at 36 k-points) and 11 s (bands at 97 k-points) on 4 vCPUs (Intel Xeon).", "Together these used 4.3 vCPU-minutes."]}}